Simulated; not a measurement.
{"material": "amorphous La₀.₉Sc₀.₁O₁.₅ on GaN", "family": "amorphous insulators on GaN and silicon carbide", "design": {"channel": "GaN", "host": "La", "guest": "Sc", "share": 0.1, "nitrogen": 0}, "what": "one periodic stack of partly crystallised La₀.₉Sc₀.₁O₁.₅ and GaN(0001), with two interfaces", "formula": "Ga120La36Sc4H18N120O69", "method": "Quenched from the melt with the learned potential PET-MAD, and partly relaxed in r²SCAN with the channel's inner planes held. The barriers use this stack's line-up, HSE06 edges for the channel, and dielectric-dependent PBE0 edges for the vibrating glass. The channel is two mirrored halves, whose backs are capped with hydrogen and face each other across a gap.", "check_against_measurements": {"summary": "Barriers for holes were compared with 18 photoemission values from three groups, mostly of simple oxides on GaN. A change of insulator within one group's values was 0.63 eV off, against 1.03 eV for predicting no change, but among the metal oxides alone it was hardly better than predicting no change. Barriers for electrons failed the same check (1.6 eV off, no better than no change), and oxynitrides, the interface's own dipole and the other properties are unchecked.", "properties": {"barrier for holes": {"bar": "missed, with an error in a change of 0.63 eV, where 0.5 was allowed and predicting no change gives 1.03", "least_change_taken_as_resolved": "0.65 eV"}}, "failed": {"barrier for electrons": "an error in a change of 1.63 eV, against a bar of 0.50 and 1.60 for predicting no change"}}, "known_limit": "Against 12 measured cases on GaN and SiC, ten of this method's conduction edges were within about 0.8 eV, as often high as low. MgO's was about 3 eV too low, and that of an oxide of Al and Ti 1.5 eV too high. So a change in the barrier for electrons between insulators was no better than predicting none.", "caveats": ["By our own rule, a cell is partly crystallised if its cations' strongest Bragg peak is over half a perfect crystal's. Glassy ones have 0.15 to 0.4 of it, and some lie between.", "The hybrid's gaps of these glasses can miss those of real films by about 2 eV either way. Silica's is 9.9 eV against a measured 8.9 (Afanas'ev and Stesmans, 2000), and MgO's barriers on GaN are 2.3 eV for holes and 0.1 for electrons, against a measured 1.2 and 2.8 (Supardan and colleagues, 2019)."], "against_photoemission": "This very pair wasn't compared. In the check's La₂O₃ on GaN, the barrier for holes is 0.97 eV below one group's measured value. This design may miss by another amount.", "quench_ps": 13.8, "partly_crystallised": true, "strongest_bragg_peak_of_the_cations": 0.502, "barriers_ev": {"electrons": 1.826, "holes": 0.011}, "r2scan_gap_at_one_k_point_ev": 1.874, "largest_force_left_ev_angstrom": 0.431, "structure_from_learned_potential": {"lattice_angstrom": [[9.567, 5.524, 0.0], [-9.567, 5.524, 0.0], [0.0, 0.0, 49.059]], "sites_fractional": [["Ga", 0.999, 0.5021, 0.5737], ["Ga", 0.1672, 0.8351, 0.5639], ["Ga", 0.0043, 0.004, 0.5737], ["Ga", 0.1699, 0.3301, 0.5749], ["Ga", 0.3327, 0.6667, 0.5732], ["Ga", 0.34, 0.1732, 0.5737], ["Ga", 0.4996, 0.5038, 0.563], ["Ga", 0.6627, 0.8346, 0.5743], ["Ga", 0.4993, 0.9992, 0.5731], ["Ga", 0.6685, 0.336, 0.5629], ["Ga", 0.8296, 0.6678, 0.5721], ["Ga", 0.8367, 0.1736, 0.5742], ["N", 0.1658, 0.6664, 0.5586], ["N", 0.3351, 0.0038, 0.5589], ["N", 0.1719, 0.1678, 0.5593], ["N", 0.3305, 0.4993, 0.5587], ["N", 0.4979, 0.8333, 0.5592], ["N", 0.502, 0.3374, 0.5568], ["N", 0.6665, 0.6717, 0.5579], ["N", 0.8332, 0.002, 0.5607], ["N", 0.666, 0.167, 0.5587], ["N", 0.8353, 0.5041, 0.5582], ["N", 0.9978, 0.8333, 0.5589], ["N", 0.0051, 0.3378, 0.5603], ["Ga", 0.1667, 0.6646, 0.5184], ["Ga", 0.3359, 0.0025, 0.5184], ["Ga", 0.1669, 0.167, 0.5197], ["Ga", 0.3296, 0.4993, 0.5183], ["Ga", 0.5, 0.8328, 0.5196], ["Ga", 0.4982, 0.332, 0.5166], ["Ga", 0.6687, 0.67, 0.5179], ["Ga", 0.8333, 0.0004, 0.5203], ["Ga", 0.6672, 0.1638, 0.5183], ["Ga", 0.8366, 0.5029, 0.518], ["Ga", 0.9983, 0.8344, 0.5183], ["Ga", 0.0007, 0.3333, 0.5201], ["N", 0.0, 0.5, 0.5059], ["N", 0.1667, 0.8333, 0.5059], ["N", 0.0, 0.0, 0.5059], ["N", 0.1667, 0.3333, 0.5059], ["N", 0.3333, 0.6667, 0.5059], ["N", 0.3333, 0.1667, 0.5059], ["N", 0.5, 0.5, 0.5059], ["N", 0.6667, 0.8333, 0.5059], ["N", 0.5, 0.0, 0.5059], ["N", 0.6667, 0.3333, 0.5059], ["N", 0.8333, 0.6667, 0.5059], ["N", 0.8333, 0.1667, 0.5059], ["Ga", 0.0, 0.5, 0.466], ["Ga", 0.1667, 0.8333, 0.466], ["Ga", 0.0, 0.0, 0.466], ["Ga", 0.1667, 0.3333, 0.466], ["Ga", 0.3333, 0.6667, 0.466], ["Ga", 0.3333, 0.1667, 0.466], ["Ga", 0.5, 0.5, 0.466], ["Ga", 0.6667, 0.8333, 0.466], ["Ga", 0.5, 0.0, 0.466], ["Ga", 0.6667, 0.3333, 0.466], ["Ga", 0.8333, 0.6667, 0.466], ["Ga", 0.8333, 0.1667, 0.466], ["N", 0.1667, 0.6667, 0.453], ["N", 0.3333, 1.0, 0.453], ["N", 0.1667, 0.1667, 0.453], ["N", 0.3333, 0.5, 0.453], ["N", 0.5, 0.8333, 0.453], ["N", 0.5, 0.3333, 0.453], ["N", 0.6667, 0.6667, 0.453], ["N", 0.8333, 1.0, 0.453], ["N", 0.6667, 0.1667, 0.453], ["N", 0.8333, 0.5, 0.453], ["N", 0.0, 0.8333, 0.453], ["N", 1.0, 0.3333, 0.453], ["Ga", 0.1667, 0.6667, 0.4131], ["Ga", 0.3333, 1.0, 0.4131], ["Ga", 0.1667, 0.1667, 0.4131], ["Ga", 0.3333, 0.5, 0.4131], ["Ga", 0.5, 0.8333, 0.4131], ["Ga", 0.5, 0.3333, 0.4131], ["Ga", 0.6667, 0.6667, 0.4131], ["Ga", 0.8333, 1.0, 0.4131], ["Ga", 0.6667, 0.1667, 0.4131], ["Ga", 0.8333, 0.5, 0.4131], ["Ga", 0.0, 0.8333, 0.4131], ["Ga", 1.0, 0.3333, 0.4131], ["N", 0.0, 0.5, 0.4], ["N", 0.1667, 0.8333, 0.4], ["N", 0.0, 0.0, 0.4], ["N", 0.1667, 0.3333, 0.4], ["N", 0.3333, 0.6667, 0.4], ["N", 0.3333, 0.1667, 0.4], ["N", 0.5, 0.5, 0.4], ["N", 0.6667, 0.8333, 0.4], ["N", 0.5, 0.0, 0.4], ["N", 0.6667, 0.3333, 0.4], ["N", 0.8333, 0.6667, 0.4], ["N", 0.8333, 0.1667, 0.4], ["Ga", 0.0, 0.5, 0.3602], ["Ga", 0.1667, 0.8333, 0.3602], ["Ga", 0.0, 0.0, 0.3602], ["Ga", 0.1667, 0.3333, 0.3602], ["Ga", 0.3333, 0.6667, 0.3602], ["Ga", 0.3333, 0.1667, 0.3602], ["Ga", 0.5, 0.5, 0.3602], ["Ga", 0.6667, 0.8333, 0.3602], ["Ga", 0.5, 0.0, 0.3602], ["Ga", 0.6667, 0.3333, 0.3602], ["Ga", 0.8333, 0.6667, 0.3602], ["Ga", 0.8333, 0.1667, 0.3602], ["N", 0.1667, 0.6667, 0.3471], ["N", 0.3333, 1.0, 0.3471], ["N", 0.1667, 0.1667, 0.3471], ["N", 0.3333, 0.5, 0.3471], ["N", 0.5, 0.8333, 0.3471], ["N", 0.5, 0.3333, 0.3471], ["N", 0.6667, 0.6667, 0.3471], ["N", 0.8333, 1.0, 0.3471], ["N", 0.6667, 0.1667, 0.3471], ["N", 0.8333, 0.5, 0.3471], ["N", 0.0, 0.8333, 0.3471], ["N", 1.0, 0.3333, 0.3471], ["H", 0.3333, 1.0, 0.3263], ["H", 0.1667, 0.1667, 0.3263], ["H", 0.3333, 0.5, 0.3263], ["H", 0.5, 0.8333, 0.3263], ["H", 0.6667, 0.6667, 0.3263], ["H", 0.6667, 0.1667, 0.3263], ["H", 0.8333, 0.5, 0.3263], ["H", 0.0, 0.8333, 0.3263], ["H", 1.0, 0.3333, 0.3263], ["Ga", 0.9983, 0.4909, 0.9976], ["Ga", 0.167, 0.8297, 0.9981], ["Ga", 0.9982, 0.0042, 0.0004], ["Ga", 0.1716, 0.3306, 0.0015], ["Ga", 0.3312, 0.6661, 0.015], ["Ga", 0.3338, 0.1577, 0.001], ["Ga", 0.5026, 0.4956, 0.0006], ["Ga", 0.668, 0.8231, 0.9995], ["Ga", 0.5001, 0.987, 0.9999], ["Ga", 0.6678, 0.3332, 0.9957], ["Ga", 0.844, 0.6684, 0.9985], ["Ga", 0.8254, 0.157, 0.999], ["N", 0.1608, 0.6617, 0.0132], ["N", 0.3341, 0.991, 0.0129], ["N", 0.1704, 0.1642, 0.0138], ["N", 0.3374, 0.4996, 0.015], ["N", 0.5055, 0.8279, 0.0155], ["N", 0.5002, 0.3284, 0.0122], ["N", 0.6718, 0.6598, 0.0127], ["N", 0.8266, 0.9927, 0.0135], ["N", 0.6609, 0.1634, 0.0116], ["N", 0.836, 0.4968, 0.0115], ["N", 0.0056, 0.8376, 0.0123], ["N", 0.9987, 0.3253, 0.012], ["Ga", 0.1597, 0.6662, 0.0542], ["Ga", 0.3333, 0.9986, 0.0527], ["Ga", 0.167, 0.1654, 0.0533], ["Ga", 0.3341, 0.4952, 0.0551], ["Ga", 0.5061, 0.8382, 0.055], ["Ga", 0.5011, 0.3322, 0.0524], ["Ga", 0.6681, 0.6662, 0.0526], ["Ga", 0.8328, 0.9997, 0.0529], ["Ga", 0.6664, 0.1678, 0.0519], ["Ga", 0.8325, 0.499, 0.0517], ["Ga", 0.0003, 0.8341, 0.0523], ["Ga", 0.999, 0.3321, 0.0522], ["N", 0.0, 0.5, 0.066], ["N", 0.1667, 0.8333, 0.066], ["N", 0.0, 0.0, 0.066], ["N", 0.1667, 0.3333, 0.066], ["N", 0.3333, 0.6667, 0.066], ["N", 0.3333, 0.1667, 0.066], ["N", 0.5, 0.5, 0.066], ["N", 0.6667, 0.8333, 0.066], ["N", 0.5, 0.0, 0.066], ["N", 0.6667, 0.3333, 0.066], ["N", 0.8333, 0.6667, 0.066], ["N", 0.8333, 0.1667, 0.066], ["Ga", 0.0, 0.5, 0.1059], ["Ga", 0.1667, 0.8333, 0.1059], ["Ga", 0.0, 0.0, 0.1059], ["Ga", 0.1667, 0.3333, 0.1059], ["Ga", 0.3333, 0.6667, 0.1059], ["Ga", 0.3333, 0.1667, 0.1059], ["Ga", 0.5, 0.5, 0.1059], ["Ga", 0.6667, 0.8333, 0.1059], ["Ga", 0.5, 0.0, 0.1059], ["Ga", 0.6667, 0.3333, 0.1059], ["Ga", 0.8333, 0.6667, 0.1059], ["Ga", 0.8333, 0.1667, 0.1059], ["N", 0.1667, 0.6667, 0.1189], ["N", 0.3333, 1.0, 0.1189], ["N", 0.1667, 0.1667, 0.1189], ["N", 0.3333, 0.5, 0.1189], ["N", 0.5, 0.8333, 0.1189], ["N", 0.5, 0.3333, 0.1189], ["N", 0.6667, 0.6667, 0.1189], ["N", 0.8333, 1.0, 0.1189], ["N", 0.6667, 0.1667, 0.1189], ["N", 0.8333, 0.5, 0.1189], ["N", 0.0, 0.8333, 0.1189], ["N", 1.0, 0.3333, 0.1189], ["Ga", 0.1667, 0.6667, 0.1588], ["Ga", 0.3333, 1.0, 0.1588], ["Ga", 0.1667, 0.1667, 0.1588], ["Ga", 0.3333, 0.5, 0.1588], ["Ga", 0.5, 0.8333, 0.1588], ["Ga", 0.5, 0.3333, 0.1588], ["Ga", 0.6667, 0.6667, 0.1588], ["Ga", 0.8333, 1.0, 0.1588], ["Ga", 0.6667, 0.1667, 0.1588], ["Ga", 0.8333, 0.5, 0.1588], ["Ga", 0.0, 0.8333, 0.1588], ["Ga", 1.0, 0.3333, 0.1588], ["N", 0.0, 0.5, 0.1719], ["N", 0.1667, 0.8333, 0.1719], ["N", 0.0, 0.0, 0.1719], ["N", 0.1667, 0.3333, 0.1719], ["N", 0.3333, 0.6667, 0.1719], ["N", 0.3333, 0.1667, 0.1719], ["N", 0.5, 0.5, 0.1719], ["N", 0.6667, 0.8333, 0.1719], ["N", 0.5, 0.0, 0.1719], ["N", 0.6667, 0.3333, 0.1719], ["N", 0.8333, 0.6667, 0.1719], ["N", 0.8333, 0.1667, 0.1719], ["Ga", 0.0, 0.5, 0.2118], ["Ga", 0.1667, 0.8333, 0.2118], ["Ga", 0.0, 0.0, 0.2118], ["Ga", 0.1667, 0.3333, 0.2118], ["Ga", 0.3333, 0.6667, 0.2118], ["Ga", 0.3333, 0.1667, 0.2118], ["Ga", 0.5, 0.5, 0.2118], ["Ga", 0.6667, 0.8333, 0.2118], ["Ga", 0.5, 0.0, 0.2118], ["Ga", 0.6667, 0.3333, 0.2118], ["Ga", 0.8333, 0.6667, 0.2118], ["Ga", 0.8333, 0.1667, 0.2118], ["N", 0.1667, 0.6667, 0.2248], ["N", 0.3333, 1.0, 0.2248], ["N", 0.1667, 0.1667, 0.2248], ["N", 0.3333, 0.5, 0.2248], ["N", 0.5, 0.8333, 0.2248], ["N", 0.5, 0.3333, 0.2248], ["N", 0.6667, 0.6667, 0.2248], ["N", 0.8333, 1.0, 0.2248], ["N", 0.6667, 0.1667, 0.2248], ["N", 0.8333, 0.5, 0.2248], ["N", 0.0, 0.8333, 0.2248], ["N", 1.0, 0.3333, 0.2248], ["H", 0.3333, 1.0, 0.2456], ["H", 0.1667, 0.1667, 0.2456], ["H", 0.3333, 0.5, 0.2456], ["H", 0.5, 0.8333, 0.2456], ["H", 0.6667, 0.6667, 0.2456], ["H", 0.6667, 0.1667, 0.2456], ["H", 0.8333, 0.5, 0.2456], ["H", 0.0, 0.8333, 0.2456], ["H", 1.0, 0.3333, 0.2456], ["O", 0.4445, 0.1154, 0.7601], ["La", 0.6258, 0.2147, 0.635], ["La", 0.4285, 0.9157, 0.876], ["La", 0.6891, 0.6052, 0.9349], ["La", 0.1221, 0.4593, 0.6371], ["La", 0.0205, 0.9276, 0.823], ["O", 0.4361, 0.1373, 0.6616], ["La", 0.5247, 0.531, 0.7602], ["O", 0.8607, 0.5789, 0.9045], ["O", 0.7218, 0.6753, 0.8534], ["O", 0.4698, 0.7347, 0.9129], ["La", 0.6115, 0.6152, 0.6389], ["La", 0.6828, 0.2938, 0.9155], ["O", 0.5621, 0.762, 0.7543], ["O", 0.0214, 0.4899, 0.9605], ["O", 0.6311, 0.9416, 0.8533], ["O", 0.7328, 0.4891, 0.6571], ["O", 0.2008, 0.5039, 0.9212], ["O", 0.0213, 0.0048, 0.6103], ["O", 0.4561, 0.1195, 0.861], ["La", 0.159, 0.6603, 0.7014], ["O", 0.826, 0.1899, 0.6107], ["O", 0.171, 0.9201, 0.7882], ["O", 0.7694, 0.792, 0.6661], ["O", 0.9691, 0.6856, 0.8436], ["O", 0.1887, 0.3257, 0.6117], ["O", 0.5014, 0.0049, 0.6098], ["O", 0.9904, 0.0472, 0.9644], ["O", 0.6356, 0.0182, 0.7895], ["O", 0.8016, 0.6582, 0.6082], ["La", 0.4118, 0.8238, 0.6422], ["O", 0.0976, 0.9069, 0.6587], ["O", 0.6321, 0.7835, 0.9626], ["La", 0.0166, 0.2727, 0.9384], ["O", 0.1778, 0.825, 0.9599], ["O", 0.9914, 0.9443, 0.7476], ["La", 0.3974, 0.8165, 0.7745], ["O", 0.8777, 0.7017, 0.9615], ["O", 0.0698, 0.3793, 0.8189], ["O", 0.6807, 0.2574, 0.7139], ["O", 0.1822, 0.6649, 0.7492], ["O", 0.8938, 0.2342, 0.7519], ["O", 0.8328, 0.2114, 0.9068], ["La", 0.9873, 0.9342, 0.6976], ["La", 0.0905, 0.4399, 0.772], ["La", 0.2186, 0.1278, 0.6412], ["O", 0.3147, 0.6163, 0.7964], ["O", 0.2765, 0.3492, 0.7696], ["La", 0.9615, 0.6852, 0.6415], ["O", 0.3336, 0.1363, 0.9628], ["O", 0.0082, 0.1262, 0.6696], ["O", 0.2157, 0.679, 0.8793], ["O", 0.6716, 0.2761, 0.8123], ["O", 0.5339, 0.515, 0.8076], ["O", 0.9744, 0.5515, 0.7924], ["La", 0.8021, 0.9694, 0.7648], ["O", 0.4676, 0.9125, 0.9646], ["O", 0.1697, 0.1846, 0.9187], ["La", 0.6852, 0.9658, 0.9307], ["O", 0.7167, 0.4839, 0.7569], ["La", 0.7631, 0.5342, 0.817], ["La", 0.3773, 0.6385, 0.9554], ["O", 0.6905, 0.0834, 0.6632], ["La", 0.579, 0.7274, 0.8322], ["La", 0.143, 0.6305, 0.832], ["La", 0.6909, 0.2549, 0.7641], ["La", 0.7827, 0.1369, 0.8295], ["La", 0.9846, 0.7247, 0.7618], ["O", 0.791, 0.9738, 0.7159], ["O", 0.5777, 0.5639, 0.7131], ["La", 0.833, 0.0097, 0.6361], ["O", 0.2344, 0.073, 0.7126], ["O", 0.3741, 0.5557, 0.8531], ["La", 0.0725, 0.6382, 0.9248], ["O", 0.836, 0.7478, 0.7935], ["O", 0.0303, 0.4318, 0.6857], ["Sc", 0.3442, 0.2998, 0.9427], ["O", 0.4042, 0.847, 0.6991], ["O", 0.6441, 0.8129, 0.6113], ["O", 0.4725, 0.336, 0.9115], ["O", 0.3115, 0.6465, 0.6095], ["La", 0.4176, 0.0895, 0.8146], ["O", 0.2521, 0.1564, 0.8299], ["O", 0.8973, 0.0391, 0.8101], ["La", 0.2843, 0.3814, 0.8184], ["La", 0.4423, 0.074, 0.7045], ["Sc", 0.3664, 0.9908, 0.9432], ["La", 0.5852, 0.7752, 0.7019], ["La", 0.7351, 0.4934, 0.7045], ["O", 0.8201, 0.8185, 0.9119], ["La", 0.223, 0.1124, 0.7572], ["O", 0.2481, 0.9409, 0.9092], ["O", 0.9632, 0.6927, 0.7098], ["O", 0.9892, 0.5217, 0.6103], ["Sc", 0.8847, 0.7399, 0.8773], ["O", 0.2191, 0.3639, 0.9654], ["O", 0.0428, 0.9407, 0.8713], ["La", 0.2731, 0.1393, 0.8805], ["O", 0.7976, 0.1437, 0.9622], ["O", 0.4837, 0.4976, 0.9623], ["O", 0.4586, 0.6618, 0.6619], ["O", 0.1757, 0.6857, 0.6542], ["La", 0.0369, 0.933, 0.934], ["O", 0.4013, 0.2088, 0.6084], ["O", 0.6698, 0.3616, 0.9587], ["La", 0.8627, 0.2025, 0.6995], ["O", 0.3456, 0.8597, 0.8265], ["O", 0.5342, 0.0529, 0.9171], ["Sc", 0.3215, 0.5876, 0.8897]]}, "structure_after_r2scan": {"lattice_angstrom": [[9.567, 5.524, 0.0], [-9.567, 5.524, 0.0], [0.0, 0.0, 49.059]], "sites_fractional": [["Ga", 0.9984, 0.503, 0.5745], ["Ga", 0.1661, 0.8352, 0.565], ["Ga", 0.0019, 0.0056, 0.5738], ["Ga", 0.1681, 0.3316, 0.5756], ["Ga", 0.3328, 0.6695, 0.5737], ["Ga", 0.3384, 0.1743, 0.5742], ["Ga", 0.4994, 0.5038, 0.5643], ["Ga", 0.6621, 0.8358, 0.5741], ["Ga", 0.4984, 0.0003, 0.573], ["Ga", 0.6683, 0.3366, 0.564], ["Ga", 0.8276, 0.6676, 0.5727], ["Ga", 0.834, 0.1746, 0.5746], ["N", 0.1649, 0.6671, 0.5586], ["N", 0.3331, 0.0048, 0.5589], ["N", 0.1707, 0.1695, 0.5594], ["N", 0.3306, 0.5008, 0.5591], ["N", 0.4974, 0.8348, 0.5589], ["N", 0.5017, 0.3378, 0.557], ["N", 0.6655, 0.6722, 0.5579], ["N", 0.832, 0.0038, 0.5604], ["N", 0.6647, 0.1676, 0.5583], ["N", 0.8347, 0.5047, 0.5584], ["N", 0.9967, 0.834, 0.5593], ["N", 0.0035, 0.3385, 0.5604], ["Ga", 0.1665, 0.6648, 0.5188], ["Ga", 0.3353, 0.0024, 0.5189], ["Ga", 0.1669, 0.1674, 0.5201], ["Ga", 0.3297, 0.4995, 0.519], ["Ga", 0.4999, 0.8331, 0.5198], ["Ga", 0.4985, 0.3323, 0.5172], ["Ga", 0.6682, 0.6698, 0.5183], ["Ga", 0.833, 0.0008, 0.5205], ["Ga", 0.6671, 0.1643, 0.5186], ["Ga", 0.8364, 0.5027, 0.5185], ["Ga", 0.9982, 0.8344, 0.5189], ["Ga", 0.0006, 0.3336, 0.5206], ["N", 0.0, 0.5, 0.5059], ["N", 0.1667, 0.8333, 0.5059], ["N", 0.0, 0.0, 0.5059], ["N", 0.1667, 0.3333, 0.5059], ["N", 0.3333, 0.6667, 0.5059], ["N", 0.3333, 0.1667, 0.5059], ["N", 0.5, 0.5, 0.5059], ["N", 0.6667, 0.8333, 0.5059], ["N", 0.5, 0.0, 0.5059], ["N", 0.6667, 0.3333, 0.5059], ["N", 0.8333, 0.6667, 0.5059], ["N", 0.8333, 0.1667, 0.5059], ["Ga", 0.0, 0.5, 0.466], ["Ga", 0.1667, 0.8333, 0.466], ["Ga", 0.0, 0.0, 0.466], ["Ga", 0.1667, 0.3333, 0.466], ["Ga", 0.3333, 0.6667, 0.466], ["Ga", 0.3333, 0.1667, 0.466], ["Ga", 0.5, 0.5, 0.466], ["Ga", 0.6667, 0.8333, 0.466], ["Ga", 0.5, 0.0, 0.466], ["Ga", 0.6667, 0.3333, 0.466], ["Ga", 0.8333, 0.6667, 0.466], ["Ga", 0.8333, 0.1667, 0.466], ["N", 0.1667, 0.6667, 0.453], ["N", 0.3333, 1.0, 0.453], ["N", 0.1667, 0.1667, 0.453], ["N", 0.3333, 0.5, 0.453], ["N", 0.5, 0.8333, 0.453], ["N", 0.5, 0.3333, 0.453], ["N", 0.6667, 0.6667, 0.453], ["N", 0.8333, 1.0, 0.453], ["N", 0.6667, 0.1667, 0.453], ["N", 0.8333, 0.5, 0.453], ["N", 0.0, 0.8333, 0.453], ["N", 1.0, 0.3333, 0.453], ["Ga", 0.1667, 0.6667, 0.4131], ["Ga", 0.3333, 1.0, 0.4131], ["Ga", 0.1667, 0.1667, 0.4131], ["Ga", 0.3333, 0.5, 0.4131], ["Ga", 0.5, 0.8333, 0.4131], ["Ga", 0.5, 0.3333, 0.4131], ["Ga", 0.6667, 0.6667, 0.4131], ["Ga", 0.8333, 1.0, 0.4131], ["Ga", 0.6667, 0.1667, 0.4131], ["Ga", 0.8333, 0.5, 0.4131], ["Ga", 0.0, 0.8333, 0.4131], ["Ga", 1.0, 0.3333, 0.4131], ["N", 0.0, 0.5, 0.4], ["N", 0.1667, 0.8333, 0.4], ["N", 0.0, 0.0, 0.4], ["N", 0.1667, 0.3333, 0.4], ["N", 0.3333, 0.6667, 0.4], ["N", 0.3333, 0.1667, 0.4], ["N", 0.5, 0.5, 0.4], ["N", 0.6667, 0.8333, 0.4], ["N", 0.5, 0.0, 0.4], ["N", 0.6667, 0.3333, 0.4], ["N", 0.8333, 0.6667, 0.4], ["N", 0.8333, 0.1667, 0.4], ["Ga", 0.0, 0.5, 0.3602], ["Ga", 0.1667, 0.8333, 0.3602], ["Ga", 0.0, 0.0, 0.3602], ["Ga", 0.1667, 0.3333, 0.3602], ["Ga", 0.3333, 0.6667, 0.3602], ["Ga", 0.3333, 0.1667, 0.3602], ["Ga", 0.5, 0.5, 0.3602], ["Ga", 0.6667, 0.8333, 0.3602], ["Ga", 0.5, 0.0, 0.3602], ["Ga", 0.6667, 0.3333, 0.3602], ["Ga", 0.8333, 0.6667, 0.3602], ["Ga", 0.8333, 0.1667, 0.3602], ["N", 0.1667, 0.6667, 0.3471], ["N", 0.3333, 1.0, 0.3471], ["N", 0.1667, 0.1667, 0.3471], ["N", 0.3333, 0.5, 0.3471], ["N", 0.5, 0.8333, 0.3471], ["N", 0.5, 0.3333, 0.3471], ["N", 0.6667, 0.6667, 0.3471], ["N", 0.8333, 1.0, 0.3471], ["N", 0.6667, 0.1667, 0.3471], ["N", 0.8333, 0.5, 0.3471], ["N", 0.0, 0.8333, 0.3471], ["N", 1.0, 0.3333, 0.3471], ["H", 0.3333, 1.0, 0.3263], ["H", 0.1667, 0.1667, 0.3263], ["H", 0.3333, 0.5, 0.3263], ["H", 0.5, 0.8333, 0.3263], ["H", 0.6667, 0.6667, 0.3263], ["H", 0.6667, 0.1667, 0.3263], ["H", 0.8333, 0.5, 0.3263], ["H", 0.0, 0.8333, 0.3263], ["H", 1.0, 0.3333, 0.3263], ["Ga", 0.0002, 0.4933, 0.998], ["Ga", 0.166, 0.831, 0.9972], ["Ga", 0.9974, 0.004, 0.0], ["Ga", 0.1679, 0.3303, 0.0014], ["Ga", 0.3332, 0.6694, 0.0146], ["Ga", 0.3338, 0.1604, 0.0006], ["Ga", 0.5004, 0.4968, 0.0004], ["Ga", 0.6651, 0.8233, 0.9996], ["Ga", 0.4985, 0.9893, 0.9997], ["Ga", 0.6677, 0.3362, 0.9952], ["Ga", 0.8428, 0.6691, 0.998], ["Ga", 0.8238, 0.1569, 0.9983], ["N", 0.1626, 0.6649, 0.0134], ["N", 0.3324, 0.9928, 0.0128], ["N", 0.1698, 0.1654, 0.0138], ["N", 0.3352, 0.5006, 0.015], ["N", 0.506, 0.8317, 0.0158], ["N", 0.5, 0.3304, 0.0124], ["N", 0.6707, 0.6602, 0.0128], ["N", 0.826, 0.9934, 0.0134], ["N", 0.6607, 0.1655, 0.0114], ["N", 0.8367, 0.4987, 0.0115], ["N", 0.005, 0.8377, 0.0123], ["N", 0.9961, 0.3252, 0.0123], ["Ga", 0.1598, 0.6666, 0.0539], ["Ga", 0.3329, 0.9987, 0.0523], ["Ga", 0.1669, 0.1655, 0.053], ["Ga", 0.3339, 0.4955, 0.0547], ["Ga", 0.5061, 0.8386, 0.055], ["Ga", 0.5011, 0.3324, 0.0521], ["Ga", 0.6681, 0.6662, 0.0523], ["Ga", 0.8326, 0.9998, 0.0526], ["Ga", 0.6662, 0.1681, 0.0515], ["Ga", 0.8324, 0.4993, 0.0514], ["Ga", 0.0003, 0.8342, 0.052], ["Ga", 0.9983, 0.3317, 0.0521], ["N", 0.0, 0.5, 0.066], ["N", 0.1667, 0.8333, 0.066], ["N", 0.0, 0.0, 0.066], ["N", 0.1667, 0.3333, 0.066], ["N", 0.3333, 0.6667, 0.066], ["N", 0.3333, 0.1667, 0.066], ["N", 0.5, 0.5, 0.066], ["N", 0.6667, 0.8333, 0.066], ["N", 0.5, 0.0, 0.066], ["N", 0.6667, 0.3333, 0.066], ["N", 0.8333, 0.6667, 0.066], ["N", 0.8333, 0.1667, 0.066], ["Ga", 0.0, 0.5, 0.1059], ["Ga", 0.1667, 0.8333, 0.1059], ["Ga", 0.0, 0.0, 0.1059], ["Ga", 0.1667, 0.3333, 0.1059], ["Ga", 0.3333, 0.6667, 0.1059], ["Ga", 0.3333, 0.1667, 0.1059], ["Ga", 0.5, 0.5, 0.1059], ["Ga", 0.6667, 0.8333, 0.1059], ["Ga", 0.5, 0.0, 0.1059], ["Ga", 0.6667, 0.3333, 0.1059], ["Ga", 0.8333, 0.6667, 0.1059], ["Ga", 0.8333, 0.1667, 0.1059], ["N", 0.1667, 0.6667, 0.1189], ["N", 0.3333, 1.0, 0.1189], ["N", 0.1667, 0.1667, 0.1189], ["N", 0.3333, 0.5, 0.1189], ["N", 0.5, 0.8333, 0.1189], ["N", 0.5, 0.3333, 0.1189], ["N", 0.6667, 0.6667, 0.1189], ["N", 0.8333, 1.0, 0.1189], ["N", 0.6667, 0.1667, 0.1189], ["N", 0.8333, 0.5, 0.1189], ["N", 0.0, 0.8333, 0.1189], ["N", 1.0, 0.3333, 0.1189], ["Ga", 0.1667, 0.6667, 0.1588], ["Ga", 0.3333, 1.0, 0.1588], ["Ga", 0.1667, 0.1667, 0.1588], ["Ga", 0.3333, 0.5, 0.1588], ["Ga", 0.5, 0.8333, 0.1588], ["Ga", 0.5, 0.3333, 0.1588], ["Ga", 0.6667, 0.6667, 0.1588], ["Ga", 0.8333, 1.0, 0.1588], ["Ga", 0.6667, 0.1667, 0.1588], ["Ga", 0.8333, 0.5, 0.1588], ["Ga", 0.0, 0.8333, 0.1588], ["Ga", 1.0, 0.3333, 0.1588], ["N", 0.0, 0.5, 0.1719], ["N", 0.1667, 0.8333, 0.1719], ["N", 0.0, 0.0, 0.1719], ["N", 0.1667, 0.3333, 0.1719], ["N", 0.3333, 0.6667, 0.1719], ["N", 0.3333, 0.1667, 0.1719], ["N", 0.5, 0.5, 0.1719], ["N", 0.6667, 0.8333, 0.1719], ["N", 0.5, 0.0, 0.1719], ["N", 0.6667, 0.3333, 0.1719], ["N", 0.8333, 0.6667, 0.1719], ["N", 0.8333, 0.1667, 0.1719], ["Ga", 0.0, 0.5, 0.2118], ["Ga", 0.1667, 0.8333, 0.2118], ["Ga", 0.0, 0.0, 0.2118], ["Ga", 0.1667, 0.3333, 0.2118], ["Ga", 0.3333, 0.6667, 0.2118], ["Ga", 0.3333, 0.1667, 0.2118], ["Ga", 0.5, 0.5, 0.2118], ["Ga", 0.6667, 0.8333, 0.2118], ["Ga", 0.5, 0.0, 0.2118], ["Ga", 0.6667, 0.3333, 0.2118], ["Ga", 0.8333, 0.6667, 0.2118], ["Ga", 0.8333, 0.1667, 0.2118], ["N", 0.1667, 0.6667, 0.2248], ["N", 0.3333, 1.0, 0.2248], ["N", 0.1667, 0.1667, 0.2248], ["N", 0.3333, 0.5, 0.2248], ["N", 0.5, 0.8333, 0.2248], ["N", 0.5, 0.3333, 0.2248], ["N", 0.6667, 0.6667, 0.2248], ["N", 0.8333, 1.0, 0.2248], ["N", 0.6667, 0.1667, 0.2248], ["N", 0.8333, 0.5, 0.2248], ["N", 0.0, 0.8333, 0.2248], ["N", 1.0, 0.3333, 0.2248], ["H", 0.3333, 1.0, 0.2456], ["H", 0.1667, 0.1667, 0.2456], ["H", 0.3333, 0.5, 0.2456], ["H", 0.5, 0.8333, 0.2456], ["H", 0.6667, 0.6667, 0.2456], ["H", 0.6667, 0.1667, 0.2456], ["H", 0.8333, 0.5, 0.2456], ["H", 0.0, 0.8333, 0.2456], ["H", 1.0, 0.3333, 0.2456], ["O", 0.4313, 0.1104, 0.7586], ["La", 0.6106, 0.2187, 0.6364], ["La", 0.4156, 0.9228, 0.8767], ["La", 0.6774, 0.6107, 0.9354], ["La", 0.1292, 0.4724, 0.6388], ["La", 0.0057, 0.9361, 0.8232], ["O", 0.4112, 0.1128, 0.6603], ["La", 0.5026, 0.5423, 0.7607], ["O", 0.8415, 0.5909, 0.9039], ["O", 0.7128, 0.7035, 0.8514], ["O", 0.4515, 0.7407, 0.9139], ["La", 0.5947, 0.6191, 0.6393], ["La", 0.666, 0.3029, 0.9135], ["O", 0.5501, 0.776, 0.7534], ["O", 0.0412, 0.5, 0.9618], ["O", 0.625, 0.961, 0.8549], ["O", 0.7014, 0.4766, 0.6568], ["O", 0.1989, 0.4959, 0.9201], ["O", 0.0127, 0.0092, 0.6102], ["O", 0.4503, 0.1316, 0.8623], ["La", 0.1425, 0.6657, 0.7016], ["O", 0.8143, 0.1911, 0.6106], ["O", 0.1575, 0.9221, 0.7887], ["O", 0.7513, 0.7891, 0.6665], ["O", 0.9516, 0.6969, 0.8434], ["O", 0.1843, 0.3309, 0.6123], ["O", 0.4924, 0.0084, 0.6093], ["O", 0.9905, 0.045, 0.9644], ["O", 0.6179, 0.0198, 0.791], ["O", 0.79, 0.6516, 0.6083], ["La", 0.4023, 0.8383, 0.6433], ["O", 0.0744, 0.9029, 0.6582], ["O", 0.6195, 0.7785, 0.9635], ["La", 0.0089, 0.2746, 0.9368], ["O", 0.1719, 0.8262, 0.9591], ["O", 0.9832, 0.955, 0.7479], ["La", 0.3814, 0.8288, 0.7715], ["O", 0.871, 0.7006, 0.9613], ["O", 0.059, 0.3953, 0.8196], ["O", 0.6664, 0.2663, 0.7131], ["O", 0.1583, 0.6692, 0.749], ["O", 0.8777, 0.2454, 0.7513], ["O", 0.8685, 0.3088, 0.9065], ["La", 0.9742, 0.9388, 0.6985], ["La", 0.0764, 0.4489, 0.7727], ["La", 0.2028, 0.1254, 0.6421], ["O", 0.3049, 0.6281, 0.7942], ["O", 0.2591, 0.3516, 0.7708], ["La", 0.9431, 0.6778, 0.6429], ["O", 0.3363, 0.1434, 0.9626], ["O", 0.0014, 0.1313, 0.6689], ["O", 0.1917, 0.6799, 0.8813], ["O", 0.6542, 0.2861, 0.8122], ["O", 0.5171, 0.5253, 0.808], ["O", 0.9492, 0.5544, 0.7921], ["La", 0.7885, 0.9742, 0.7652], ["O", 0.4602, 0.9129, 0.9651], ["O", 0.1595, 0.186, 0.9189], ["La", 0.6665, 0.9503, 0.9319], ["O", 0.6907, 0.488, 0.7563], ["La", 0.7431, 0.546, 0.8168], ["La", 0.3508, 0.6261, 0.9548], ["O", 0.67, 0.0757, 0.6638], ["La", 0.5673, 0.7538, 0.8294], ["La", 0.1272, 0.6422, 0.8322], ["La", 0.677, 0.2662, 0.764], ["La", 0.7723, 0.1527, 0.8287], ["La", 0.9677, 0.7305, 0.7619], ["O", 0.7832, 0.9832, 0.7155], ["O", 0.5526, 0.5693, 0.7135], ["La", 0.8218, 0.0131, 0.6368], ["O", 0.2235, 0.0781, 0.7126], ["O", 0.3632, 0.5813, 0.8516], ["La", 0.0429, 0.6171, 0.923], ["O", 0.8156, 0.7611, 0.7922], ["O", 0.0222, 0.4372, 0.6847], ["Sc", 0.3335, 0.3018, 0.9425], ["O", 0.3873, 0.8479, 0.7029], ["O", 0.6419, 0.8169, 0.6108], ["O", 0.4625, 0.351, 0.9114], ["O", 0.3117, 0.6576, 0.6098], ["La", 0.4073, 0.0954, 0.8158], ["O", 0.2406, 0.1643, 0.8302], ["O", 0.8856, 0.0508, 0.8101], ["La", 0.2734, 0.3936, 0.8193], ["La", 0.4298, 0.0765, 0.7054], ["Sc", 0.3612, 0.9932, 0.943], ["La", 0.5719, 0.7847, 0.7021], ["La", 0.7107, 0.5001, 0.705], ["O", 0.8016, 0.8285, 0.9129], ["La", 0.2131, 0.1171, 0.7578], ["O", 0.2468, 0.9579, 0.9091], ["O", 0.9426, 0.6937, 0.7091], ["O", 0.9884, 0.5254, 0.6108], ["Sc", 0.8662, 0.7514, 0.8766], ["O", 0.208, 0.3626, 0.9654], ["O", 0.0293, 0.9496, 0.8726], ["La", 0.2624, 0.148, 0.88], ["O", 0.7937, 0.1393, 0.9617], ["O", 0.4727, 0.4949, 0.963], ["O", 0.4384, 0.6646, 0.662], ["O", 0.1673, 0.6956, 0.6541], ["La", 0.0298, 0.933, 0.9323], ["O", 0.3957, 0.2184, 0.6089], ["O", 0.6702, 0.3703, 0.9586], ["La", 0.8505, 0.2111, 0.7002], ["O", 0.3341, 0.8678, 0.8291], ["O", 0.5348, 0.0593, 0.9177], ["Sc", 0.3093, 0.5979, 0.8888]]}, "definitions": "The barrier for holes is the channel's valence edge less the insulator's, and that for electrons is the insulator's conduction edge less the channel's. By our own rule, the glass's valence edge passes over one filled level for every 20 anions, which in oxides usually puts it 0.2 to 0.7 eV under the highest, and with nitrogen can put it further. Its conduction edge passes over up to as many empty levels that are spread over fewer than ten atoms.", "run_times": ["r²SCAN and HSE06 on the channel's crystal (4 atoms): 11 s on 16 vCPUs (Intel Xeon).", "melt, quench and vibrations of the glass with PET-MAD, 6 runs (95 atoms): 1,626 to 1,825 s each on 4 vCPUs (AMD EPYC).", "r²SCAN relaxation of the glass in the DFT code, 6 runs (95 atoms): 167 to 710 s each on 16 vCPUs (AMD EPYC, Intel Xeon).", "levels of the glass in the DFT code, once with HSE06 and twice with dielectric-dependent PBE0, 6 runs (95 atoms): 281 to 521 s each on 16 vCPUs (AMD EPYC).", "melt and quench of the insulator on the channel with PET-MAD, 10 runs (277 atoms): 758 to 1,198 s each on 16 vCPUs (AMD EPYC, Intel Xeon).", "r²SCAN relaxation of the stack in the DFT code, 10 runs (367 atoms): 525 to 1,935 s each on 16 vCPUs (Intel Xeon)."]}